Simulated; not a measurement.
{"formula": "InAlRuO6", "space_group": "P-31c", "property": "magnetic ground state among collinear orders", "method": {"name": "r²SCAN", "program": "dft", "known_error": "On oxides and halides that come out as metals without a U in our tests, it told rightly whether a magnet has a net moment or is an antiferromagnet in 25 of 44, and gave moments to 32 of 38 that have no magnetic order. Its competing phases and elements may have used any of our builds. Put on one zero, their energies agreed within 0.13 meV per atom in nine of ten, but about one magnetic run in fifty ended in another state."}, "notes": ["The moments are spins alone, and a site's is that within a sphere whose radius is about 0.4 of its atom's shortest bond. That holds only a third to three quarters of a 4d or 5d ion's spin.", "The polarisation is averaged over about 0.1 eV.", "Without a U, r²SCAN can turn an insulating oxide or halide with moments into a metal.", "r²SCAN can give a metal moments that are too large, or that the real one lacks, and can choose the wrong order."], "caution": "Some of these results are doubtful; see the notes after them.", "values": {"magnetic_order": "ferromagnetic", "kind_of_order_is_decided_in_this_method": true, "net_moment_μB_per_formula_unit": 2.0, "magnetisation_T": 0.24, "site_moments_μB": {"Ru": 1.15, "O": 0.06}, "spin_polarisation_at_fermi_level_percent": 100, "whole_band_gap_of_the_insulating_spin_eV": 1.25, "list_of_orders": [{"order": "parallel spins", "energy_meV_per_magnetic_atom": 0}, {"order": "spins opposed in 2/3 of the Ru–Ru pairs at 4.97 Å, 1/3 at 5.37 Å and 2/3 at 7.32 Å", "energy_meV_per_magnetic_atom": 25}, {"order": "spins opposed in none of the Ru–Ru pairs at 4.97 Å, half at 5.37 Å and half at 7.32 Å", "energy_meV_per_magnetic_atom": 28}, {"order": "spins opposed in 2/3 of the Ru–Ru pairs at 4.97 Å, 1/3 at 5.37 Å and all at 7.32 Å", "energy_meV_per_magnetic_atom": 31}]}, "structure": {"cell": {"a": 4.969, "c": 9.088}, "sites": [["In", "2b", 0, 0, 0], ["Al", "2c", "1/3", "2/3", 0.25], ["Ru", "2d", "2/3", "1/3", 0.25], ["O", "12i", 0.0039, 0.3612, 0.137]], "relaxed_in": "r²SCAN", "starting_structure": "a calculated one from the Alexandria database"}, "ground_state": {"method": "r²SCAN", "program": "dft", "energy_above_hull_meV_per_atom": 50}, "notes_on_the_results": {"notes": ["By their coarse meshes of k-points, the list's energies can be several meV off.", "This is the lowest state found from ten collinear starts. The list's distances and energies, per Ru, are from rougher runs with fewer k-points, on the structure relaxed from parallel spins. With the two compared states relaxed and with the full k-points, the best other state of short period (spins opposed in none of the pairs at 4.97 Å, half at 5.37 Å and half at 7.32 Å) lies 28 meV per Ru higher. An order that turns over less often, as with two layers up and two down, or unevenly, as with one spin in four, lies closer to parallel spins, at +12.5 meV per Ru with the full k-points, but isn't counted as the best other state. The list leaves out further states, from +37 up.", "The Ru ions lie on a symmetry axis and, by a rough count from the net moment, may have their d level partly filled. Uniform strains that split it led to no clearly lower state, but no run started from a Jahn–Teller distortion that alternates from ion to ion. So r²SCAN could have missed a gap that needs such a distortion, or an order of the orbitals or charges.", "It is a half-metal, with its gap in the minority spin.", "The ground state leaves out spin–orbit coupling, which is strong on Ru, and can change or remove the moments, and with them the order and any gap."]}}